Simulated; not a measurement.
{"formula": "Sc2Ni", "space_group": "C2/m", "property": "magnetic ground state among collinear orders", "method": {"name": "r²SCAN", "program": "dft", "known_error": "On metals with no moment on V to Ni or in an f shell in our tests, it told rightly whether a magnet has a net moment or is an antiferromagnet in 4 of 7, gave moments to 7 of 18 that have no magnetic order, and made weak magnets' moments several times too large. Its competing phases and elements may have used any of our builds. Put on one zero, their energies agreed within 0.13 meV per atom in nine of ten, but about one magnetic run in fifty ended in another state."}, "notes": ["The moments are spins alone, and a site's is that within a sphere whose radius is about 0.4 of its atom's shortest bond.", "A label such as Sc1 counts that element's sites, in the structure's order.", "The polarisation is averaged over about 0.1 eV."], "caution": "Some of these results are doubtful; see the notes after them.", "values": {"magnetic_order": "ferromagnetic", "kind_of_order_is_decided_in_this_method": false, "net_moment_μB_per_formula_unit": 0.56, "magnetisation_T": 0.11, "site_moments_μB": {"Sc1": 0.13, "Sc2": 0.08, "Ni": 0.05}, "spin_polarisation_at_fermi_level_percent": 33, "list_of_orders": [{"order": "parallel spins", "energy_meV_per_magnetic_atom": 0}, {"order": "no moments", "energy_meV_per_magnetic_atom": 15.4}]}, "structure": {"cell": {"a": 11.407, "b": 3.357, "c": 7.311, "beta": 124.48}, "sites": [["Sc", "4i", 0.091, 0, 0.3877], ["Sc", "4i", 0.3375, 0, 0.9297], ["Ni", "4i", 0.3739, 0, 0.3159]], "relaxed_in": "r²SCAN", "starting_structure": "a calculated one from the Alexandria database"}, "ground_state": {"method": "r²SCAN", "program": "dft", "energy_above_hull_meV_per_atom": 18}, "notes_on_the_results": {"notes": ["By their coarse meshes of k-points, the list's energies can be several meV off.", "The crystal lies 18 meV per atom above another structure of this formula, one built by analogy with a form of Sc₂Pt, in space group Pnma.", "The magnetic order is undecided, since a rougher run with opposed spins, which are slight within the atomic spheres, ended near or below parallel spins and wasn't followed up. The values are for the lowest of the other states. DFT often gives a metal weak moments that the real one lacks, so this one's may not be real.", "No state is clearly lower than this one, of those found from seven collinear starts. The list's distances and energies, per Sc, are from rougher runs with fewer k-points, on the structure relaxed from parallel spins. With the two compared states relaxed and with the full k-points, the best other state lies 14.7 meV per Sc higher. One rougher run, whose opposed spins are slight within the atomic spheres, ended 0.9 meV per Sc above parallel spins, and isn't counted among the other states. So parallel spins may lead by less or not at all."]}}